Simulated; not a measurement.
{"formula": "BaSn2S5", "space_group": "Pccn", "property": "an insulator's optical gap, which is its quasiparticle gap less the exciton's binding", "method": {"name": "G₀W₀ with the Wannier–Mott model, starting from the crystal as relaxed in r²SCAN+rVV10", "program": "dft", "as_run": ["Optical gap by G₀W₀, with the Wannier–Mott model in place of the Bethe–Salpeter equation, in the DFT code, from r²SCAN's states on its structure from r²SCAN+rVV10. Spin–orbit coupling, phonons and the ions' screening are left out."], "by_quantity": ["optical gap: G₀W₀ and the Wannier–Mott model, for the lowest exciton, which may be dark or indirect; estimated for the indirect exciton, with the direct one at 2.72 eV, and with the binding by the Wannier–Mott model"], "in_general": "The lowest singlet exciton's binding energy is taken off G₀W₀'s gap from r²SCAN, which copper can make 1 eV too low. Spin–orbit coupling, phonons and the ions' screening are left out. The result missed 45 measured optical gaps above 3 eV by 0.4 eV on average, against HSE06's 0.8. It was 0.3 eV too high in d⁰ and f⁰ oxides under 5 eV, probably partly because our basis is incomplete, and averaged 0.3 too low above 5 eV. The DFT code calculates the quasiparticle levels and solves the equation. Our own scripts extrapolate both in k-points and basis, subtract the binding from the gap, and use the Wannier–Mott formula for an exciton that is too wide.", "caveats": ["No parameter was fitted to measurement, but r²SCAN is G₀W₀'s usual start here because it came nearest to measured gaps in tests, which may have included this crystal."]}, "notes": ["Optical gap by G₀W₀, with the Wannier–Mott model in place of the Bethe–Salpeter equation, in the DFT code, from r²SCAN's states on its structure from r²SCAN+rVV10. Spin–orbit coupling, phonons and the ions' screening are left out."], "caution": "Some of these results are doubtful; see the notes after them.", "values": {"optical_gap_by_G₀W₀_and_the_Wannier–Mott_model_in_eV": "2.62 (estimated for the indirect exciton, with the direct one at 2.72 eV, and with the binding by the Wannier–Mott model)", "energy_of_the_lowest_direct_exciton_by_G₀W₀_and_the_Wannier–Mott_model_in_eV": 2.72, "excess_of_the_least_direct_gap_over_the_band_gap_by_G₀W₀_before_the_exciton_in_eV": 0.1, "binding_energy_of_the_exciton_that_the_optical_gap_counts_in_eV": "0.13 (by the Wannier–Mott model)", "band_gap_by_G₀W₀_before_the_exciton_in_eV": 2.75, "is_found_to_have_a_dark_or_weak_lowest_exciton_with_no_bright_line_within_0.4_eV_(counted_as_no_if_its_brightness_isn't_calculated)": false}, "structure": {"cell": {"a": 6.673, "b": 10.693, "c": 11.352}, "sites": [["Ba", "4c", 0.25, 0.25, 0.1979], ["Sn", "8e", 0.2463, 0.5597, 0.4716], ["S", "4d", 0.25, 0.75, 0.3438], ["S", "8e", 0.0499, 0.5287, 0.6505], ["S", "8e", 0.0708, 0.1357, 0.4364]], "relaxed_in": "r²SCAN+rVV10", "starting_structure": "a measured one from the Crystallography Open Database"}, "notes_on_the_results": {"notes": ["Band gap by G₀W₀: 2.75 eV, indirect, from a point near k = (0, 0, 0.39) to Γ. At their nearest, the two edges' k-points lie 0.22 Å⁻¹ apart. The least direct gap is 2.85 eV, at Γ. Here k is in the reciprocal axes of the conventional cell.", "The exciton is too wide for the equation's k-meshes, so its binding there isn't settled. The Wannier–Mott model stands in, with r²SCAN's masses and an electronic permittivity of 6.21 by perturbation theory. It gives a binding energy of 0.13 eV. The exciton's brightness isn't calculated.", "Optical gap: 2.62 eV, with a numerical error of about 0.09 eV. That is an estimate of the indirect exciton's energy. Only the direct exciton is calculated, which lies at 2.72 eV, and the indirect one is taken to be bound as strongly. Light makes an indirect exciton only with a phonon, so absorption begins weakly.", "Spin–orbit coupling changes r²SCAN's gap by under 0.02 eV, which isn't included."], "on_the_method": {"caveats": ["The exciton is too wide for the equation's k-meshes, so its binding there isn't settled. The Wannier–Mott model stands in, with r²SCAN's masses and an electronic permittivity of 6.21 by perturbation theory. It gives a binding energy of 0.13 eV.", "Optical gap: 2.62 eV, with a numerical error of about 0.09 eV. That is an estimate of the indirect exciton's energy."], "uncertainty_of_the_calculation": {"optical gap": "0.09 eV"}}}, "run_times": {"this_calculation": ["G₀W₀@r²SCAN quasiparticle energies with their ground state, 3 runs (32 atoms): from 33 s (4 k-points, 1,975 bands, 100 eV screening cutoff) to 85 s (8 k-points, 1,975 bands, 100 eV screening cutoff) on 16 vCPUs (AMD EPYC), summing to 2.8 min.", "G₀W₀@r²SCAN quasiparticle energies with their ground state (32 atoms, 2 k-points, 1,975 bands, 100 eV screening cutoff): 2.1 min on 4 vCPUs (Intel Xeon).", "G₀W₀@r²SCAN quasiparticle energies with their ground state, 2 runs (32 atoms, 2 k-points): 63 s (4,066 bands, 165 eV screening cutoff) and 4.7 min (7,879 bands, 260 eV screening cutoff) on 60 vCPUs (AMD EPYC).", "r²SCAN+rVV10 single point with band energies (32 atoms, 12 k-points, bands at 1 k-point): 14 s on 4 vCPUs (AMD EPYC).", "r²SCAN single point (32 atoms, 12 k-points): 22 s on 4 vCPUs (AMD EPYC).", "r²SCAN single point (32 atoms, 54 k-points): 13 s on 16 vCPUs (AMD EPYC).", "r²SCAN single point with band energies, 5 runs (32 atoms): from 9 s (12 k-points, bands at 7 k-points) to 22 s (54 k-points, bands at 53 k-points) on 16 vCPUs (AMD EPYC), summing to 78 s.", "r²SCAN single point with band energies (32 atoms, 12 k-points, bands at 2 k-points): 14 s on 4 vCPUs (AMD EPYC).", "r²SCAN DFPT permittivity and Born charges with their ground state (32 atoms, 45 k-points, 288-point k-mesh for the field's response in a reduced basis): 8.9 min on 16 vCPUs (AMD EPYC).", "BSE@r²SCAN singlet and triplet excitons with their ground state and RPA screening, 4 runs (32 atoms, 28 valence and 8 conduction bands, 650 empty bands in the screening, 50 eV screening cutoff): from 2.9 min (12 k-points) to 9.4 min (30 k-points) on 16 vCPUs (AMD EPYC), summing to 21 min.", "r²SCAN+SOC single point with band energies (32 atoms, 12 k-points, with a search for the band edges over many further k-points): 59 s on 16 vCPUs (Intel Xeon).", "Together these used 15 vCPU-hours."]}}